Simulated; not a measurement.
{"material": "amorphous Sc₀.₇Si₀.₃O₁.₄₁N₀.₁₆ on GaN", "family": "amorphous insulators on GaN and silicon carbide", "design": {"channel": "GaN", "host": "Sc", "guest": "Si", "share": 0.3, "nitrogen": 0.1}, "what": "one cell of amorphous Sc₀.₇Si₀.₃O₁.₄₁N₀.₁₆", "formula": "Sc31N7O62Si13", "method": "Quenched from the melt with the learned potential PET-MAD, which also gave the vibrations, and relaxed with its cell in r²SCAN (our DFT code). The gap with vibrations is from one snapshot, so its difference from the gap at rest is noisy. A gap is at Γ. It passes over one filled level for every 20 anions, and up to as many empty ones that are spread over fewer than ten atoms. Our DFT code is version 0.2.0, and VASP is version 6.6.1, in our patched build r10. PET-MAD gives forces in two ways, as the gradient of its energy and by a quicker direct prediction, which needn't agree with it. This cell was quenched with the gradient, and the glasses in the method's own check against measurements with the direct forces. The optical permittivity is from r²SCAN in VASP.", "check_against_measurements": {"summary": "Barriers for holes were compared with 18 photoemission values from three groups, mostly of simple oxides on GaN. A change of insulator within one group's values was 0.63 eV off, against 1.03 eV for predicting no change, but among the metal oxides alone it was hardly better than predicting no change. Barriers for electrons failed the same check (1.6 eV off, no better than no change), and oxynitrides, the interface's own dipole and the other properties are unchecked.", "properties": {"barrier for holes": {"bar": "missed, with an error in a change of 0.63 eV, where 0.5 was allowed and predicting no change gives 1.03", "least_change_taken_as_resolved": "0.65 eV"}}, "failed": {"barrier for electrons": "an error in a change of 1.63 eV, against a bar of 0.50 and 1.60 for predicting no change"}}, "known_limit": "Against 12 measured cases on GaN and SiC, ten of this method's conduction edges were within about 0.8 eV, as often high as low. MgO's was about 3 eV too low, and that of an oxide of Al and Ti 1.5 eV too high. So a change in the barrier for electrons between insulators was no better than predicting none.", "caveats": ["By our own rule, a cell is partly crystallised if its cations' strongest Bragg peak is over half a perfect crystal's. Glassy ones have 0.15 to 0.4 of it, and some lie between.", "The hybrid's gaps of these glasses can miss those of real films by about 2 eV either way. Silica's is 9.9 eV against a measured 8.9 (Afanas'ev and Stesmans, 2000), and MgO's barriers on GaN are 2.3 eV for holes and 0.1 for electrons, against a measured 1.2 and 2.8 (Supardan and colleagues, 2019)."], "quench_ps": 14.1, "partly_crystallised": false, "density_g_cm3": 3.355, "optical_permittivity_zz": 3.72, "gap_ev": {"r2scan": 3.604, "hse06": 4.683, "dielectric_dependent_pbe0": 5.618, "dielectric_dependent_pbe0_with_vibrations": 5.5}, "cations": {"Sc": {"anions_around": 5.839, "median_bond_angstrom": 2.141}, "Si": {"anions_around": 4.0, "median_bond_angstrom": 1.645}}, "largest_force_left_ev_angstrom": 0.01, "structure_from_learned_potential": {"lattice_angstrom": [[11.237, 0.0, 0.0], [0.0, 11.237, 0.0], [0.0, 0.0, 11.237]], "sites_fractional": [["Si", 0.8519, 0.7039, 0.8306], ["Sc", 0.3216, 0.9766, 0.4068], ["Sc", 0.0149, 0.0535, 0.505], ["O", 0.7891, 0.611, 0.1704], ["O", 0.2679, 0.1283, 0.0722], ["O", 0.7571, 0.5936, 0.8386], ["Si", 0.0209, 0.895, 0.2543], ["Si", 0.6116, 0.0509, 0.9821], ["O", 0.103, 0.2976, 0.1586], ["Sc", 0.3575, 0.3589, 0.7646], ["O", 0.8202, 0.6135, 0.5908], ["O", 0.1107, 0.6081, 0.3714], ["Si", 0.12, 0.3447, 0.5665], ["Sc", 0.8652, 0.4821, 0.7149], ["Sc", 0.4143, 0.7006, 0.4379], ["O", 0.0847, 0.2133, 0.6241], ["O", 0.4679, 0.6461, 0.8588], ["O", 0.4151, 0.8623, 0.1636], ["O", 0.705, 0.4149, 0.6438], ["O", 0.1902, 0.0328, 0.5077], ["O", 0.1184, 0.0033, 0.2228], ["O", 0.9227, 0.1617, 0.3675], ["Si", 0.7263, 0.668, 0.2953], ["N", 0.6452, 0.7797, 0.238], ["O", 0.6452, 0.0857, 0.3062], ["O", 0.4361, 0.3648, 0.3918], ["N", 0.2784, 0.5297, 0.773], ["O", 0.642, 0.5822, 0.3764], ["Sc", 0.702, 0.5614, 0.0131], ["Sc", 0.5379, 0.1376, 0.6291], ["O", 0.9928, 0.9021, 0.3995], ["O", 0.8774, 0.4034, 0.3163], ["O", 0.4117, 0.1178, 0.4989], ["Si", 0.9283, 0.304, 0.4034], ["Sc", 0.7596, 0.8269, 0.0939], ["O", 0.0431, 0.1697, 0.9211], ["O", 0.4815, 0.3238, 0.6359], ["Sc", 0.9507, 0.5585, 0.2789], ["Sc", 0.516, 0.1994, 0.3575], ["Si", 0.1598, 0.7064, 0.4661], ["Sc", 0.3316, 0.5495, 0.9475], ["Sc", 0.3995, 0.6396, 0.6953], ["Si", 0.7298, 0.2831, 0.5865], ["O", 0.4164, 0.1244, 0.752], ["O", 0.1528, 0.7738, 0.8086], ["O", 0.9015, 0.3445, 0.8236], ["O", 0.8469, 0.0508, 0.8703], ["Sc", 0.1301, 0.6171, 0.7056], ["O", 0.1469, 0.4234, 0.9549], ["O", 0.864, 0.3039, 0.5356], ["Sc", 0.5645, 0.3311, 0.0188], ["Sc", 0.071, 0.7446, 0.9935], ["N", 0.481, 0.8763, 0.4296], ["N", 0.4721, 0.271, 0.1724], ["O", 0.3706, 0.8215, 0.7238], ["Sc", 0.4978, 0.8184, 0.8783], ["Sc", 0.0163, 0.0134, 0.8353], ["O", 0.9725, 0.6251, 0.7981], ["Sc", 0.5537, 0.9354, 0.2643], ["Sc", 0.8349, 0.2266, 0.943], ["N", 0.2689, 0.3465, 0.5718], ["Sc", 0.6557, 0.5679, 0.5516], ["O", 0.3334, 0.9114, 0.9214], ["O", 0.4712, 0.08, 0.0229], ["O", 0.2653, 0.6551, 0.5555], ["O", 0.4568, 0.53, 0.549], ["O", 0.7267, 0.853, 0.4929], ["O", 0.5529, 0.724, 0.5888], ["O", 0.616, 0.7475, 0.0056], ["Si", 0.4065, 0.3921, 0.5303], ["O", 0.236, 0.238, 0.8026], ["Sc", 0.245, 0.8881, 0.0967], ["Sc", 0.0775, 0.3208, 0.8249], ["N", 0.0819, 0.7789, 0.1802], ["O", 0.5942, 0.964, 0.6363], ["O", 0.6364, 0.2441, 0.4847], ["O", 0.0928, 0.9281, 0.9787], ["O", 0.2464, 0.7988, 0.391], ["Sc", 0.8087, 0.086, 0.2356], ["O", 0.43, 0.3835, 0.921], ["Sc", 0.2637, 0.1446, 0.6284], ["Sc", 0.2092, 0.6434, 0.209], ["O", 0.6761, 0.9901, 0.0972], ["Sc", 0.3137, 0.1005, 0.8902], ["N", 0.2601, 0.7015, 0.0396], ["Sc", 0.7664, 0.9905, 0.7261], ["O", 0.056, 0.4441, 0.6569], ["O", 0.2735, 0.4659, 0.1419], ["O", 0.2032, 0.0025, 0.7614], ["O", 0.8542, 0.6898, 0.3639], ["Sc", 0.88, 0.7752, 0.5312], ["O", 0.0649, 0.3455, 0.433], ["O", 0.656, 0.1833, 0.9532], ["Sc", 0.0705, 0.1377, 0.1015], ["O", 0.8868, 0.1714, 0.1069], ["O", 0.8209, 0.8103, 0.7398], ["O", 0.0585, 0.7315, 0.5651], ["O", 0.3909, 0.6236, 0.2796], ["Si", 0.5897, 0.86, 0.5357], ["O", 0.0604, 0.5346, 0.1392], ["O", 0.4003, 0.0705, 0.2632], ["Sc", 0.4954, 0.7055, 0.1415], ["O", 0.9359, 0.9946, 0.6487], ["O", 0.7284, 0.3928, 0.0033], ["Sc", 0.4287, 0.4453, 0.2291], ["O", 0.8781, 0.7532, 0.9664], ["O", 0.717, 0.1734, 0.6812], ["O", 0.5356, 0.5214, 0.1], ["Si", 0.1403, 0.4192, 0.0981], ["O", 0.8872, 0.9268, 0.196], ["Si", 0.3975, 0.1464, 0.1371], ["Si", 0.2575, 0.8711, 0.7987], ["O", 0.6124, 0.961, 0.871]]}, "structure_after_r2scan": {"lattice_angstrom": [[11.085, 0.191, -0.146], [0.191, 11.191, 0.092], [-0.146, 0.092, 11.373]], "sites_fractional": [["Si", 0.8583, 0.7092, 0.8343], ["Sc", 0.3203, 0.9785, 0.4019], ["Sc", 0.0155, 0.0445, 0.5091], ["O", 0.7605, 0.6059, 0.1359], ["O", 0.2657, 0.1343, 0.0718], ["O", 0.7598, 0.6043, 0.8298], ["Si", 0.0263, 0.896, 0.2503], ["Si", 0.6115, 0.0495, 0.9899], ["O", 0.1022, 0.305, 0.1701], ["Sc", 0.3528, 0.3506, 0.7607], ["O", 0.8211, 0.6075, 0.5711], ["O", 0.115, 0.6136, 0.3802], ["Si", 0.1142, 0.3513, 0.5618], ["Sc", 0.862, 0.4913, 0.7145], ["Sc", 0.414, 0.7054, 0.4399], ["O", 0.0861, 0.2099, 0.5867], ["O", 0.4988, 0.6316, 0.8552], ["O", 0.4071, 0.8731, 0.1819], ["O", 0.705, 0.4166, 0.6376], ["O", 0.1924, 0.0144, 0.5146], ["O", 0.119, 0.0085, 0.2267], ["O", 0.9283, 0.1535, 0.3686], ["Si", 0.7171, 0.6398, 0.269], ["N", 0.641, 0.77, 0.2401], ["O", 0.6485, 0.0829, 0.3086], ["O", 0.4355, 0.363, 0.3953], ["N", 0.2866, 0.5298, 0.7785], ["O", 0.6379, 0.5508, 0.3507], ["Sc", 0.6626, 0.5695, 0.9784], ["Sc", 0.535, 0.1352, 0.633], ["O", 0.9966, 0.8889, 0.3926], ["O", 0.8522, 0.3848, 0.3129], ["O", 0.406, 0.118, 0.5016], ["Si", 0.9144, 0.2932, 0.4065], ["Sc", 0.759, 0.8107, 0.0993], ["O", 0.0415, 0.1862, 0.9308], ["O", 0.4808, 0.3259, 0.6373], ["Sc", 0.9704, 0.5183, 0.307], ["Sc", 0.5143, 0.1959, 0.3606], ["Si", 0.1611, 0.7133, 0.4729], ["Sc", 0.3431, 0.5388, 0.9568], ["Sc", 0.4125, 0.6306, 0.6988], ["Si", 0.7255, 0.2792, 0.593], ["O", 0.4121, 0.1344, 0.754], ["O", 0.1606, 0.7733, 0.8152], ["O", 0.9002, 0.3537, 0.8233], ["O", 0.8519, 0.059, 0.8753], ["Sc", 0.1356, 0.6217, 0.7075], ["O", 0.1537, 0.4373, 0.9717], ["O", 0.8588, 0.2874, 0.5379], ["Sc", 0.5597, 0.3274, 0.0208], ["Sc", 0.0784, 0.7553, 0.9909], ["N", 0.4824, 0.8795, 0.4333], ["N", 0.4754, 0.274, 0.1777], ["O", 0.3754, 0.8132, 0.7289], ["Sc", 0.5143, 0.8202, 0.8626], ["Sc", 0.0216, 0.0326, 0.8355], ["O", 0.9771, 0.6265, 0.7962], ["Sc", 0.5598, 0.9302, 0.2696], ["Sc", 0.8316, 0.2348, 0.9421], ["N", 0.2645, 0.3556, 0.567], ["Sc", 0.6565, 0.5577, 0.5283], ["O", 0.3459, 0.9122, 0.9208], ["O", 0.47, 0.0846, 0.0279], ["O", 0.268, 0.6621, 0.5656], ["O", 0.458, 0.5315, 0.5418], ["O", 0.7321, 0.8533, 0.4851], ["O", 0.5636, 0.7182, 0.5809], ["O", 0.6045, 0.7599, 0.0065], ["Si", 0.404, 0.3946, 0.5294], ["O", 0.2178, 0.2392, 0.7914], ["Sc", 0.2461, 0.8984, 0.1005], ["Sc", 0.0779, 0.3412, 0.8432], ["N", 0.0983, 0.7896, 0.1718], ["O", 0.5999, 0.9572, 0.6393], ["O", 0.6326, 0.2344, 0.4931], ["O", 0.1017, 0.9367, 0.9741], ["O", 0.2466, 0.8, 0.394], ["Sc", 0.8064, 0.0826, 0.2291], ["O", 0.4151, 0.3605, 0.9233], ["Sc", 0.2589, 0.1388, 0.6221], ["Sc", 0.2126, 0.6464, 0.2173], ["O", 0.6767, 0.9823, 0.1031], ["Sc", 0.3126, 0.1046, 0.891], ["N", 0.2829, 0.7015, 0.0496], ["Sc", 0.7727, 0.9938, 0.7338], ["O", 0.0548, 0.442, 0.6614], ["O", 0.2788, 0.4658, 0.1613], ["O", 0.2077, 0.0034, 0.7624], ["O", 0.851, 0.6569, 0.338], ["Sc", 0.8814, 0.7557, 0.4898], ["O", 0.0398, 0.3733, 0.433], ["O", 0.6593, 0.1806, 0.968], ["Sc", 0.0685, 0.1485, 0.1074], ["O", 0.8844, 0.1774, 0.1087], ["O", 0.8179, 0.8188, 0.7501], ["O", 0.0548, 0.7348, 0.5666], ["O", 0.3949, 0.6287, 0.2835], ["Si", 0.5969, 0.8576, 0.536], ["O", 0.0616, 0.5381, 0.1588], ["O", 0.3973, 0.0792, 0.2662], ["Sc", 0.4711, 0.7143, 0.1334], ["O", 0.9423, 0.011, 0.6611], ["O", 0.7111, 0.3995, 0.9791], ["Sc", 0.4449, 0.4519, 0.2383], ["O", 0.8887, 0.7545, 0.9685], ["O", 0.711, 0.1778, 0.6949], ["O", 0.5098, 0.5241, 0.0819], ["Si", 0.1461, 0.4256, 0.1133], ["O", 0.8891, 0.9229, 0.1922], ["Si", 0.397, 0.153, 0.1397], ["Si", 0.2643, 0.8704, 0.8035], ["O", 0.6127, 0.9698, 0.8738]]}, "run_times": ["r²SCAN and HSE06 on the channel's crystal in our DFT code (4 atoms): 11 s on 16 vCPUs (Intel Xeon).", "melt and quench of the insulator on the channel with PET-MAD, 10 runs (295 atoms): 1,313 to 1,963 s each on 16 vCPUs (AMD EPYC).", "r²SCAN relaxation of the stack in our DFT code, 10 runs (385 atoms): 329 to 1,426 s each on 16 vCPUs (AMD EPYC, Intel Xeon).", "melt, quench and vibrations of the glass with PET-MAD, on its energy's gradient, 6 runs (113 atoms): 3,252 to 3,648 s each on 4 vCPUs (AMD EPYC).", "r²SCAN relaxation of the glass in our DFT code, 6 runs (113 atoms): 219 to 878 s each on 16 vCPUs (AMD EPYC, Intel Xeon).", "levels of the glass in our DFT code, once with HSE06 and twice with dielectric-dependent PBE0, 6 runs (113 atoms): 248 to 478 s each on 16 vCPUs (AMD EPYC, Intel Xeon)."]}